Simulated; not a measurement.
{"formula": "KFeMo2O8", "space_group": "P-3m1", "property": "altermagnetism and spin splitting", "method": {"name": "r²SCAN+U (U = 2.5 eV on Fe and 2.7 eV on Mo)", "program": "dft", "known_error": "Its classing of a given order agreed with a second analysis for all 137 antiferromagnets in our tests, so it is as sure as the calculated order and structure."}, "notes": ["These values belong to the calculated collinear order, which may well not be the real one, and another order would have others.", "The remaining notes are on the crystal's structure and ground state.", "In our tests on oxides, the gap in r²SCAN with a U missed measured ones by 0.5 eV on average, and was about as often too wide as too narrow.", "r²SCAN+U can choose the wrong magnetic order, or give one to a crystal that really has none."], "values": {"is_altermagnet": false, "largest_spin_moment_within_a_sphere_μB": 4.05}, "structure": {"cell": {"a": 5.693, "c": 7.061}, "sites": [["K", "1a", 0, 0, 0], ["Fe", "1b", 0, 0, 0.5], ["Mo", "2d", "1/3", "2/3", 0.252], ["O", "2d", "1/3", "2/3", 0.0081], ["O", "6i", 0.162, 0.838, 0.331]], "relaxed_in": "r²SCAN+U (U = 2.5 eV on Fe and 2.7 eV on Mo)", "starting_structure": "a calculated one from the Materials Project"}, "ground_state": {"method": "r²SCAN+U", "program": "dft", "energy_above_hull_meV_per_atom": 0, "magnetic_order": "antiferromagnetic"}, "notes_on_the_results": {"notes": ["In the calculated order, spins are opposed in 2/3 of the Fe–Fe pairs at 5.69 Å and in all at 7.06 Å. The real crystal's pattern can be another.", "It isn't an altermagnet, since a translation takes one spin's atoms to the other's, which makes the two spins' bands the same at every k-point. None of the orders that were searched is one."]}}